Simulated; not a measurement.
{"formula": "Na2MgCoF7", "space_group": "Imma", "property": "effective masses", "method": {"name": "r²SCAN+U without spin–orbit coupling or phonons, as the bare bands' conductivity masses, averaged over each edge's carriers at 300 K", "program": "The DFT code and BoltzTraP2 26.3.1"}, "notes": ["A carrier's mass is the harmonic mean over directions.", "The distance to the next band is the least at one k-point, among the states within 0.1 eV of the edge.", "The masses are averaged over magnetic domains.", "The moments are held in their order, which a real crystal may have lost at 300 K. Another order, even of nearly the same energy, can halve or double a heavy mass.", "Values are capped at 50 mₑ. A heavier mass is only rough, and the interpolation's noise can make it far too light.", "These masses can depend strongly on the U, and with the same U two codes differed by a quarter in one of our tests. Real carriers in such a crystal may hop as small polarons, which are left out.", "Coordinates of k are in the reciprocal axes of the conventional cell.", "The remaining notes are on the crystal's structure and ground state.", "In our tests on five chlorides and bromides, the gap in r²SCAN with a U was up to 1.5 eV too narrow. We have tested no fluoride, whose gap may be several eV too narrow.", "r²SCAN+U can choose the wrong magnetic order, or give one to a crystal that really has none."], "caution": "Some of these results are doubtful; see the notes after them.", "values": {"electron_mass_mₑ": "over 50", "electron_masses_by_direction_mₑ": {"along a": "over 50", "along c": "over 50", "along b": "over 50"}, "electron_density_of_states_mass_mₑ": 36, "effective_density_of_conduction_states_at_300_K_per_cm3": 5.4e+21, "conduction_bottom_at": "zone-boundary point k = (0.5, 0, 0.5)", "distance_to_the_next_conduction_band_of_its_spin_eV": 0.1, "hole_mass_mₑ": 37, "hole_masses_by_direction_mₑ": {"along a": 20, "along b": "over 50", "along c": "over 50"}, "hole_density_of_states_mass_mₑ": 27, "effective_density_of_valence_states_at_300_K_per_cm3": 3.6e+21, "valence_top_at": "zone-boundary point k = (0.5, 0, 0.5)", "distance_to_the_next_valence_band_of_its_spin_eV": 0.0}, "structure": {"cell": {"a": 7.167, "b": 10.204, "c": 7.337}, "sites": [["Na", "4a", 0, 0, 0], ["Na", "4c", 0.25, 0.25, 0.25], ["Mg", "4d", 0.25, 0.25, 0.75], ["Co", "4b", 0, 0, 0.5], ["F", "4e", 0, 0.25, 0.8443], ["F", "8h", 0, 0.0919, 0.2721], ["F", "16j", 0.2005, 0.1163, 0.5622]], "relaxed_in": "r²SCAN+U (U = 2.3 eV on Co)", "starting_structure": "a guess, made by putting other elements into another crystal's structure, and relaxing or resizing it with learned potentials"}, "ground_state": {"method": "r²SCAN+U", "program": "dft", "energy_above_hull_meV_per_atom": 6, "magnetic_order": "antiferromagnetic"}, "notes_on_the_results": {"notes": ["The conduction band comes within 0.02 eV of its bottom at a point near k = (0.5, 0.44, 0.5) too.", "Electrons, whose edge lies at the zone-boundary point k = (0.5, 0, 0.5): 1100 mₑ along a, 1200 along c and 2200 along b, with a harmonic mean of 1300. Their band comes within 0.02 eV of that edge at a point near k = (0.5, 0.44, 0.5), where the gap counts as direct. Their density-of-states mass, with all bands and valleys, is 35.8 mₑ. At the edge's own wavevector, the next band of its spin lies 0.13 eV higher. Among the states within 0.1 eV of the edge, that vertical distance falls to about 0.10 eV.", "The valence band comes within 0.02 eV of its top at a point near k = (0.5, 0.44, 0.5) too.", "Holes, whose edge lies at the zone-boundary point k = (0.5, 0, 0.5): 19.9 mₑ along a, 65 along b and 68 along c, with a harmonic mean of 37.5. Their band comes within 0.02 eV of that edge at a point near k = (0.5, 0.44, 0.5), where the gap counts as direct. Their density-of-states mass, with all bands and valleys, is 27.2 mₑ. At the edge's own wavevector, the next band of its spin lies 0.07 eV lower. Among the states within 0.1 eV of the edge, that vertical distance falls to zero.", "HSE06 puts the conduction bottom at Γ, so the electrons' masses may differ from these.", "HSE06 puts the valence top at Γ, so the holes' masses may differ from these."], "on_the_method": {"known_error": "We have no test on magnets or on bands as narrow as its electrons' and holes', whose masses depend strongly on the functional and the U, and whose real carriers often hop as small polarons."}}, "run_times": {"this_property": ["r²SCAN+U single point with band energies, 5 runs (22 atoms, 144 k-points, spin-polarised): from 36 s (bands at 1 k-point) to 2.4 min (bands at 320 k-points) on 16 vCPUs (Intel Xeon), summing to 7.0 min.", "BoltzTraP2, band interpolation and Boltzmann transport (22 atoms, 10 bands, 363 irreducible k-points): 5 s on 4 vCPUs (AMD EPYC).", "Together these used 1.9 vCPU-hours."]}}